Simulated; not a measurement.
{"formula": "Sr2ZrIrO6", "space_group": "P2_1/c", "property": "band gap", "method": {"name": "HSE06, without phonons or spin–orbit coupling", "program": "The DFT code (and the DFT code for the ground state's spin–orbit coupling)", "known_error": "In our one test on a magnet of a 4d or 5d metal HSE06's gap was about 2 eV wider than the measured one, and in 44 magnetic insulators of 3d metals it missed by 0.7 eV on average."}, "notes": ["The least direct gap is taken within one spin.", "HSE06's band edges were sought on its k-mesh, at points where the ground state's bands lie at or near their edges, and where its own levels pointed to a narrower gap. So a place that symmetry doesn't fix is usually taken from those bands, and is only rough.", "HSE06 with spin–orbit coupling isn't set up here for magnets.", "Spin–orbit coupling, which is left out, may change this gap.", "An atomic sphere holds only a third to three quarters of a 4d or 5d ion's spin.", "Coordinates of k are in the reciprocal axes of the conventional cell.", "The remaining notes are on the crystal's structure and ground state.", "The ground state's two gaps alone don't show whether spin–orbit coupling has inverted the bands.", "Without a U, r²SCAN can turn an insulating oxide or halide with moments into a metal.", "The magnetic orders were compared without spin–orbit coupling, which is strong on Ir, and can change which is lowest.", "r²SCAN can give a metal moments that are too large, or that the real one lacks, and can choose the wrong order."], "caution": "Some of these results are doubtful; see the notes after them.", "structure": {"cell": {"a": 5.71, "b": 5.683, "c": 9.857, "beta": 125.31}, "sites": [["Sr", "4e", 0.2541, 0.0166, 0.751], ["Zr", "2a", 0, 0, 0], ["Ir", "2d", 0.5, 0, 0.5], ["O", "4e", 0.2026, 0.0052, 0.2547], ["O", "4e", 0.2588, 0.7226, 0.027], ["O", "4e", 0.3046, 0.2316, 0.0271]], "relaxed_in": "r²SCAN", "starting_structure": "a guess, made by putting other elements into another crystal's structure, and relaxing or resizing it with learned potentials"}, "values": {"band_gap_eV": 1.07, "gap_type": "indirect", "valence_top_at": "zone-boundary point k = (0.5, 0.5, −0.5)", "conduction_bottom_at": "near k = (0.2, 0, 0)", "least_direct_gap_eV": 1.24, "least_direct_gap_at": "near k = (0.47, 0.47, −0.78)", "band_gap_with_spin_orbit_eV": null, "sizes_of_the_largest_moments_within_atomic_spheres_μB": {"Ir": 0.52}}, "ground_state": {"method": "r²SCAN", "program": "The DFT code, and the DFT code for spin–orbit coupling, in r²SCAN's locally collinear form", "energy_above_hull_meV_per_atom": 0, "band_gap_eV": 0.0, "band_gap_with_spin_orbit_eV": 0.09, "magnetic_order": "ferromagnetic"}, "notes_on_the_results": {"notes": ["Both edges belong to the minority spin.", "HSE06 can hold up moments and open a false gap in a compound of a 4d or 5d metal that is really a metal, as many ruthenates and molybdates are.", "The structure was relaxed as a metal's, since r²SCAN leaves it no gap.", "The remaining notes are on the crystal's structure and ground state.", "Spin–orbit coupling takes the ground state's largest spin moment from 0.46 to 0.12 μB.", "The run with the coupling has a gap of 0.09 eV, and the ground state has none without it, where one under 0.05 eV counts as none. The run with the coupling was started afresh, and also from larger moments. The starts ended within 0.1 meV per atom of each other, and the first is given. With the coupling, single spins ended up to 81° from their starting order and axis, so its changes include that.", "With spin–orbit coupling, Ir's spin density can point many ways within each atom, and r²SCAN has no unique form for that. The run with it takes the locally collinear form, which follows the spin's direction at each point. The gap and Ir's spin can depend strongly on that choice, and on the code. The projected form, which is the DFT code's default and takes only the spin along one axis, tends to give narrower gaps, and the multicollinear form wider ones. None is known to be the most accurate."]}, "run_times": {"this_property": ["HSE06 single point with band energies, 2 runs (20 atoms, 75 k-points, spin-polarised): 3.5 min (bands at 15 k-points) and 3.6 min (bands at 20 k-points) on 16 vCPUs (AMD EPYC)."]}}